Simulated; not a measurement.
{"property": "binding energies and charge levels of a defect pair", "host": "β-Si₃N₄", "formula": "Si3N4", "space_group": "P6_3/m", "defect": "B on a site of Si next to Ti on a site of Si", "symbol": "B_Si–Ti_Si", "method": "The defects' values and the gaps are calculated by DFT, and not measured. The main ones are the hybrid HSE06's, with PBE0's and r²SCAN's beside them where those were obtained. The program is the DFT code, a plane-wave PAW code, at 420 eV, with one mean-value k-point in each supercell. In every functional the cell is held at r²SCAN's lattice, and the host's sites and the distances between them are r²SCAN's. At each charge r²SCAN relaxed many starts in the small cell (sites, bonds made or broken, spins and random moves), and the best of those in the main cell. HSE06 then relaxed the best few at the charges that might be stable, with further starts where a carrier might settle on one atom. PBE0, whose gap is wider, relaxed HSE06's lowest states again. Charged cells have Kumagai and Oba's correction (Phys. Rev. B 89, 195205), by our own code, with the static permittivity. Band edges are the perfect crystal's in the same functional, a hybrid's from a coarse mesh plus r²SCAN's change to a fine one, and they aren't shifted to the measured gap. As a check of the size, r²SCAN's lowest structures were relaxed again in the large cell. There is no spin–orbit coupling, dispersion term or vibrational energy. Each run's spin is collinear and fixed. Open shells with no net spin were tried only on dangling bonds in a covalent crystal, or where some moments had turned over by themselves. Holes on separate anions were mostly tried only with parallel spins, so their net spin is undecided.", "known_error": "Against 60 measured levels of pairs, most of them in Si and none a deep one in an oxide, this method's HSE06 missed by 0.09 eV on average and by at most 0.42, so close levels or spins may be in the wrong order, and 14 of the 60 came out metastable or at or beyond a band's edge. Against 18 measured binding energies HSE06 missed by 0.21 eV on average and by at most 0.74, nearly always binding too strongly. Other functionals' values weren't checked against measurements. Levels in wide-gap oxides and nitrides are probably less sure, since they move with the share of exact exchange. The large cell moved about 95% of r²SCAN's levels and bindings by 0.09 eV or less, though it tends to move a layered host's further. Searching 61 defects again, with three times the random moves, found a lower state in HSE06 for 5 of them, by 0.2 to 0.5 eV, and at 7 of 183 stable charges.", "definitions": "The two parts are nearest neighbours of their kinds of site, and an interstitial lies beside its partner or on an atom beside it. A binding energy is the separate parts' energy less the pair's, so it's positive where they attract. At a fixed charge the parts share it in the cheapest way that their counted states allow, which may leave a hole (h⁺) or an electron (e⁻) to the crystal. At a given Fermi level each has its own stable charge, and electrons come and go at that level. A neutral defect is the lowest of its neutral state and its charged ones with their carriers given to the crystal, at the band's edge or self-trapped. Each charge has the lowest sites, shape and spin that were found for it, so a level may join states on unlike sites. Levels are thermodynamic. Stable charges, structures and unlabelled values are HSE06's. A level at or just beyond an edge is of a localised state, and may lie inside the real gap, above all where HSE06's is too narrow. Another functional's values are for the same charges, from its own valence band, and may lie outside its own gap. They're left out where no such state was obtained in it, or its lowest isn't counted. A state isn't counted if a carrier has over 30% of its weight spread on the far half of the atoms, so shallow, hydrogen-like levels are missing, and such a donor or acceptor shows as charged across the gap. Nor is one in which the host breaks down at an extreme charge, by joining its anions with more holes than the parts bring or by further atoms leaving their sites, though most that have a milder charge's shape do count, as do most pairs with v_O at +2. Such states weren't searched in full. A state's energy is its cell's less the perfect cell's, with its electrons exchanged at the valence band's top and no reservoir for its atoms. Its nearest atoms are in Å from its middle. An atom's moment is the spin in its share of the cell, which can be a neighbour's dangling bond's. A small v is a vacancy.", "notes_with_values_in_HSE06_unless_they_name_another_method": [], "band_gap_eV": {"HSE06": 5.78, "PBE0": 6.54, "r2SCAN": 4.99}, "binding_energies": {"at_fixed_charge": [{"reaction": "B_Si(0) + Ti_Si(0) → B_Si–Ti_Si(0)", "binding_eV": {"HSE06": 0.2, "PBE0": 0.2, "r2SCAN": 0.2, "r2SCAN_in_the_large_cell": 0.18}}, {"reaction": "B_Si(-1) + Ti_Si(0) → B_Si–Ti_Si(-1)", "binding_eV": {"HSE06": 0.22, "PBE0": 0.22, "r2SCAN": 0.22, "r2SCAN_in_the_large_cell": 0.19}}, {"reaction": "B_Si(-1) + Ti_Si(-1) → B_Si–Ti_Si(-2)", "binding_eV": {"HSE06": -0.27, "PBE0": -0.27, "r2SCAN": -0.25, "r2SCAN_in_the_large_cell": -0.27}}], "by_fermi_level_in_HSE06": [{"fermi_level": "the valence band's top", "reaction": "B_Si(0) + Ti_Si(0) → B_Si–Ti_Si(0)", "binding_eV": {"HSE06": 0.2}}, {"fermi_level": "mid-gap", "reaction": "B_Si(-1) + Ti_Si(0) → B_Si–Ti_Si(-1)", "binding_eV": {"HSE06": 0.22}}, {"fermi_level": "the conduction band's bottom", "reaction": "B_Si(-1) + Ti_Si(-2) → B_Si–Ti_Si(-2) + e⁻", "binding_eV": {"HSE06": -0.65}}], "between_neutral_defects_in_HSE06": {"binding_eV": {"HSE06": 0.2}, "with_their_carriers_in_the_crystal": []}, "further_apart_in_r2SCAN": {"charge": -1, "about": "Some pairings beyond nearest neighbours, on the nearest pair's kinds of site, each relaxed once at its spin, with no search. A negative energy means that it's bound more strongly.", "pairings": [{"sites_apart_Å": 3.89, "energy_above_the_nearest_pair_eV": {"r2SCAN": 0.18}}]}}, "stable_charges_in_HSE06": [0, -1, -2], "charge_transition_levels": [{"transition": "(0/-1)", "above_valence_band_eV": {"HSE06": 0.79, "PBE0": 1.16, "r2SCAN": 0.32, "r2SCAN_in_the_large_cell": 0.32}, "below_conduction_band_in_HSE06_eV": 4.99}, {"transition": "(-1/-2)", "above_valence_band_eV": {"HSE06": 4.08, "PBE0": 4.46, "r2SCAN": 3.68, "r2SCAN_in_the_large_cell": 3.71}, "below_conduction_band_in_HSE06_eV": 1.69}], "parts_alone": {"B_Si": {"stable_charges_in_HSE06": [0, -1], "charge_transition_levels": [{"transition": "(0/-1)", "above_valence_band_eV": {"HSE06": 0.81, "PBE0": 1.18, "r2SCAN": 0.34, "r2SCAN_in_the_large_cell": 0.33}, "below_conduction_band_in_HSE06_eV": 4.97}]}, "Ti_Si": {"stable_charges_in_HSE06": [0, -1, -2], "charge_transition_levels": [{"transition": "(0/-1)", "above_valence_band_eV": {"HSE06": 3.6, "PBE0": 3.98, "r2SCAN": 3.22, "r2SCAN_in_the_large_cell": 3.24}, "below_conduction_band_in_HSE06_eV": 2.18}, {"transition": "(-1/-2)", "above_valence_band_eV": {"HSE06": 5.4, "PBE0": 5.79, "r2SCAN": 4.75, "r2SCAN_in_the_large_cell": 4.78}, "below_conduction_band_in_HSE06_eV": 0.38}]}}, "states": [{"method": "HSE06", "charge": 0, "stable_for_fermi_levels_eV": [0.0, 0.79], "net_spin_μB": 1, "structure": "One B lies on a 4-fold site of Si, with 4 N at 1.57 to 1.63 Å. One Ti lies on a 4-fold site of Si, with 4 N at 1.86 to 1.96 Å. Those two atoms are 3.00 Å apart. Its largest moments, in μB, are 0.71 on N.", "energy_eV": {"HSE06": -1379.37}, "of_which_Kumagai_Oba_correction_eV": 0, "nearest_atoms": ["B -0.55 1.39 0.00", "Ti 0.55 -1.39 0.00", "N -0.55 2.22 1.34", "N -0.55 2.22 -1.34", "N 0.83 0.55 0.00", "N -1.74 0.28 0.00", "N -0.19 -2.00 -1.59", "N -0.19 -2.00 1.59", "N 2.30 -2.14 0.00"], "next_state_found": {"method": "HSE06", "higher_by_eV": {"HSE06": 0.07}, "net_spin_μB": 1, "structure": "One B lies on a 4-fold site of Si, with 4 N at 1.57 to 1.64 Å. One Ti lies on a 4-fold site of Si, with 4 N at 1.85 to 1.97 Å. Those two atoms are 3.19 Å apart. Its largest moments, in μB, are 0.72 on N."}}, {"method": "HSE06", "charge": -1, "stable_for_fermi_levels_eV": [0.79, 4.08], "net_spin_μB": 0, "structure": "One B lies on a 4-fold site of Si, with 4 N at 1.57 to 1.66 Å. One Ti lies on a 4-fold site of Si, with 5 N at 1.84 to 2.77 Å. Those two atoms are 2.86 Å apart.", "energy_eV": {"HSE06": -1378.582}, "of_which_Kumagai_Oba_correction_eV": 0.208, "nearest_atoms": ["B -0.51 1.33 0.00", "Ti 0.51 -1.33 0.00", "N 0.80 0.48 0.00", "N -0.57 2.19 1.35", "N -0.57 2.19 -1.35", "N -1.76 0.24 0.00", "N -0.23 -1.99 1.61", "N -0.23 -1.99 -1.61", "N 2.26 -2.16 0.00"], "next_state_found": {"method": "HSE06", "higher_by_eV": {"HSE06": 0.07}, "net_spin_μB": 0, "structure": "One Ti lies on a 4-fold site of Si, with 4 N at 1.85 to 1.90 Å. One B lies on a 4-fold site of Si, with 4 N at 1.58 to 1.62 Å. Those two atoms are 3.03 Å apart."}}, {"method": "HSE06", "charge": -2, "stable_for_fermi_levels_eV": [4.08, 5.78], "net_spin_μB": 1, "structure": "One B lies on a 4-fold site of Si, with 4 N at 1.50 to 1.70 Å. One Ti lies on a 4-fold site of Si, with 5 N at 1.91 to 2.68 Å. Those two atoms are 2.82 Å apart. Its largest moments, in μB, are 0.83 on Ti.", "energy_eV": {"HSE06": -1374.498}, "of_which_Kumagai_Oba_correction_eV": 0.829, "nearest_atoms": ["B -0.45 1.34 0.00", "Ti 0.45 -1.34 0.00", "N 0.81 0.54 0.00", "N -0.56 2.19 1.36", "N -0.56 2.19 -1.37", "N -1.73 0.22 0.00", "N -0.21 -2.03 1.69", "N -0.21 -2.03 -1.69", "N 2.30 -2.23 0.00"], "next_state_found": {"method": "HSE06", "higher_by_eV": {"HSE06": 0.13}, "net_spin_μB": 1, "structure": "One B lies on a 4-fold site of Si, with 4 N at 1.51 to 1.65 Å. One Ti lies on a 4-fold site of Si, with 4 N at 1.91 to 1.99 Å. Those two atoms are 2.89 Å apart. Its largest moments, in μB, are 0.81 on Ti."}}, {"method": "HSE06", "charge": -3, "stable_for_fermi_levels_eV": null, "net_spin_μB": 0, "structure": "One B lies on a 4-fold site of Si, with 4 N at 1.48 to 1.64 Å. One Ti lies 0.33 Å from a 4-fold site of Si, with 4 N at 1.90 to 2.03 Å. Those two atoms are 2.94 Å apart.", "energy_eV": {"HSE06": -1368.619}, "of_which_Kumagai_Oba_correction_eV": 1.797}, {"method": "HSE06", "charge": -4, "stable_for_fermi_levels_eV": null, "net_spin_μB": 1, "structure": "One Ti lies 0.47 Å from a 4-fold site of Si, with 5 N at 1.95 to 2.58 Å. One B lies on a 4-fold site of Si, with 4 N at 1.48 to 1.69 Å. Those two atoms are 2.76 Å apart. Of the host's other atoms, these have drawn together: Si–Si from 2.91 to 2.44 Å. Its largest moments, in μB, are 0.86 on Ti.", "energy_eV": {"HSE06": -1362.304}, "of_which_Kumagai_Oba_correction_eV": 3.222}, {"method": "HSE06", "charge": -5, "stable_for_fermi_levels_eV": null, "net_spin_μB": 0, "structure": "One N lies between the sites, with 1 B at 1.39 Å, 1 Si at 1.73 Å and 1 Ti at 2.00 Å. One B lies 0.91 Å from a 4-fold site of Si, with 3 N at 1.39 to 1.52 Å. One Ti lies 0.54 Å from a 4-fold site of Si, with 4 N at 2.00 to 2.19 Å and 2 Si at 2.51 to 2.52 Å. A 3-fold site of N is empty, 1.00 Å from the N, 1.89 Å from the B and 1.27 Å from the Ti. Of the host's other atoms, these have drawn together: Si–Si from 3.00 to 2.40 Å. Of the host's other atoms, these have drawn apart: N–Si from 1.73 to 2.75 Å.", "energy_eV": {"HSE06": -1355.834}, "of_which_Kumagai_Oba_correction_eV": 5.025}], "search": {"charges_tried": [-5, -4, -3, -2, -1, 0, 1, 2, 3], "r2SCAN_relaxations_in_the_small_cell": 491, "r2SCAN_relaxations_in_the_main_cell": 50, "HSE06_relaxations": 31}, "host_crystal": {"lattice": "relaxed in r²SCAN", "primitive_cell_Å": ["0.0000 0.0000 -2.9056", "3.8027 -6.5865 0.0000", "-7.6055 0.0000 0.0000"], "atoms_Å": ["Si -4.0126 -3.9121 -2.1792", "Si 0.2099 -2.6744 -0.7264", "Si 1.3817 -5.4311 -0.7264", "Si -5.1844 -1.1554 -2.1792", "Si -2.2112 -1.5190 -2.1792", "Si -1.5916 -5.0676 -0.7264", "N -3.8027 -2.1955 -2.1792", "N 0.0000 -4.3910 -0.7264", "N -2.4278 -4.6168 -2.1792", "N -1.3750 -1.9697 -0.7264", "N -4.8211 -4.4109 -0.7264", "N 1.0184 -2.1756 -2.1792", "N 1.4094 -6.3806 -2.1792", "N -5.2121 -0.2059 -0.7264"], "static_permittivity_in_r2SCAN_xx_yy_zz": [7.7, 7.7, 7.7], "supercells": {"small": {"atoms": 84, "nearest_image_Å": 9.6}, "main": {"atoms": 168, "nearest_image_Å": 13.2, "matrix": [[0, 2, 1], [0, 1, -1], [-4, -1, 0]], "k_point": [0.105, -0.188, -0.292]}, "large": {"atoms": 336, "nearest_image_Å": 16.3}}}, "run_times": ["search of many r²SCAN relaxations, four at a time, in the small cell, 12 runs (84 atoms): 619 to 1,274 s each on 16 vCPUs (AMD EPYC).", "r²SCAN relaxation, in the main cell, 52 runs: 37 to 237 s each on 8 vCPUs (AMD EPYC, Intel Xeon).", "HSE06 band edges, in the primitive cell (14 atoms): 13 s on 32 vCPUs (AMD EPYC).", "r²SCAN band edges, in the primitive cell, 2 runs (14 atoms): 4 to 16 s each on 32 vCPUs (AMD EPYC).", "HSE06 relaxation, in the main cell, 32 runs: 5 to 19 s each on one H100.", "r²SCAN relaxation, in the large cell: 35 s on 32 vCPUs (AMD EPYC).", "r²SCAN relaxation, in the large cell, 5 runs: 5 to 8 s each on one H100.", "PBE0 relaxation, in the main cell, 6 runs: 5 to 13 s each on one H100.", "PBE0 band edges, in the primitive cell (14 atoms): 11 s on 32 vCPUs (AMD EPYC)."]}